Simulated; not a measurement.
{"reaction": "[MnO₃(OH)] + H⁺ + e⁻ ⇌ [MnO₂(OH)₂]", "what": "Reduction of Mn(VII) with only water's ligands, at a net charge of 0, to Mn(VI), with a proton for each electron", "about": "An equilibrium in water at 25 °C and infinite dilution, of the sort that decides what wet etches, cleans and polishes dissolve and keep in solution. A complex here has one central atom, and is given in its lowest form found, with whatever number of bound waters that has. Ions and ligands are crossed to fill series, so many of these species would really precipitate, polymerise or react further, or form too slowly to be seen, and none of that is considered.", "series": ["Reduction of M(VII) with only water's ligands, at a net charge of 0, to M(VI), with a proton for each electron", "Reduction of Mn(VII) with only water's ligands, at a net charge of q, to Mn(VI), with a proton for each electron"], "method": {"solvent": "There are two models of the water, both inside a continuum. The fuller one gives each solute 12 explicit outer waters, beyond any that are bound to its centre. The other has no outer waters. The continuum has no hydrogen bonds, and hydrates small or highly charged ions too weakly, so without outer waters a reaction that neutralises charge is often too favourable by many powers of ten.", "structures": "The learned potential OrbMol-v2, with a cheap continuum and corrections from DFT, searched the number of bound waters, the donors, the protons' places, the shape and the conformation. The lowest forms were then relaxed in B3LYP-D4 by PySCF, in C-PCM water with SMD's radii, with def2-SVP on H to F, def2-TZVP on heavier atoms (less the main groups' f functions), and diffuse functions on N, chalcogens and halogens. They were ranked by their free energy in ωB97M-V, the main method, less 8 kJ/mol for each bound water, which is our estimate of its gain from outer waters. The lowest was given outer waters, as were any close second and any likely form with one or two more bound waters, which may last only among outer ones. The lowest of those was then taken, by that method and the potential's vibrations, or by DFT's own where those were in doubt. It's used in every method. The model with no outer waters uses the form from which that cluster was begun, which needn't be its own lowest. Except under its clusters, a species is described below as it is with no outer waters.", "outer_waters": "The learned potential searched about 250 arrangements of the outer waters on that form, and B3LYP-D4 relaxed the whole of the likeliest cluster in which the solute keeps its protons and ligands. Its vibrations are from one-sided differences of DFT's forces, less the potential's estimate of their anharmonic error. A solute X has the chemical potential of X(H₂O)₁₂, less that of (H₂O)₁₂ at a twelfth of the liquid's concentration. One minimum so stands for the liquid's many arrangements. Bound waters may come off as it relaxes, which leaves more than 12 outer ones, and those further ones are subtracted at water's own chemical potential. The solute's conformation isn't searched again among the waters, so it may keep an inner hydrogen bond that they would really open. A free ligand, or an ion with only water's ligands, usually has the mean of two or three independent searches. Any CCSD(T) value with outer waters is ωB97M-V's, plus what CCSD(T) changes in the reaction without them, in which each proton is for this counted as H₃O⁺ less H₂O. There is none if a species has another form among the waters.", "free_energies": "All methods share the terms for nuclear motion: a rigid rotor with B3LYP-D4's unscaled harmonic vibrations, from differences of its forces, with Grimme's free-rotor entropy for modes under about 100 cm⁻¹. Small imaginary wavenumbers, which waters' nearly free turns often give, count as real. The terms include the spin's multiplicity and the symmetry number, which for a complex and its clusters is that of its donors on the nearest ideal polyhedron, halved if it's chiral and its ligand isn't. A linear complex has the whole molecule's, if that is larger. Other forms, conformers and orbital degeneracy aren't counted. Solutes are at 1 mol/L, and water is the pure liquid.", "stand_ins": "So it searched again, with a closed-shell element standing in for the centre, for the outer waters of [MnO₃(OH)], and for the outer waters of [MnO₂(OH)₂]. DFT relaxed both results with the real element, and the second was taken if it was clearly lower or a new form.", "energies": "Final energies are single points by PySCF, in the def2-TZVPD basis with density fitting, in SMD's continuum of water at 25 °C, with SMD18's radii for Br and I and at least 2 Å for each metal. Elements past Kr have def2's scalar-relativistic core potentials, and there is no other relativity, no spin–orbit coupling and no counterpoise correction. The second continuum is C-PCM, with 1.2 times the van der Waals radii (1.32 Å for H, and at least 2.4 Å for metals) and no surface tensions. The values in a vacuum are on the same structures. There most ions with two or more negative charges don't bind their last electrons, which only the basis holds in. Open shells are unrestricted. Several fillings of the centre's open shell were tried where its levels lie close.", "water": "With outer waters, a water molecule's chemical potential is the step from (H₂O)₁₂ to (H₂O)₁₃, by the means of about 16 searches of each. Without them, it's that of one molecule in the continuum, at 55.34 mol/L.", "electrons": "The electron is at the standard hydrogen electrode, with H₂ gas at 1 bar calculated in the same method.", "properties": "Charges, spins and Wiberg's bond orders are of ωB97M-V's orbitals in SMD, in intrinsic atomic orbitals that are built on the free atoms' Hartree–Fock orbitals. The frontier levels are that calculation's too, where the lowest empty one is often a diffuse state, and the dipole is about the centre of mass.", "tests": "Of 464 species that were searched again with twice the starts, 13 came out over 14 kJ/mol lower with outer waters, which is 2.5 powers of ten in a constant, and 13 as much higher. The largest fall was 25 kJ/mol. Of 925 searches of outer waters on ions that had several, 1 ended over 25 kJ/mol above their middle one, or the lower of two. Such a stray is left out, but wouldn't be noticed in a complex with a ligand, which nearly always has only one. In 189 reactions with no outer waters, ωB97M-V/def2-QZVPPD was 2.9 kJ/mol from the main method on average (4.2% of their free energies' mean size). In 189 reactions with no outer waters, ωB97M-V by Psi4 was 0.9 kJ/mol from the main method on average (1.3% of their free energies' mean size).", "runs": "The runs below include those on rival forms, whose warnings needn't apply to the forms that are used."}, "no_value_with_outer_waters": "No cluster of [MnO₃(OH)] lasted in DFT: in 15 attempts, a hydroxide or hydronium ion split off.", "results": [{"model": "with no outer waters", "equation": "[MnO₃(OH)] + H⁺ + e⁻ ⇌ [MnO₂(OH)₂]", "known_error": "Against 76 potentials that were measured, or follow from measured constants, ωB97M-V's values with no outer waters were 0.47 V off on average (83% of their mean size), with a mean error of +0.43. The other methods' average misses were: PBE0-D3(BJ) 0.36, r²SCAN-D4 0.27, LC-ωPBE-D3(BJ) 0.44, CCSD(T) 0.29 (on 12). Between like-charged cases that differ only in the ion or the ligand, the 104 changes were off by 29% of their measured mean size, and 99% of the 83 of 0.2 V or more had the right sign. Within one oxidation state, the 46 changes were off by 18% of their measured mean size, and 100% of the 35 of 0.2 V or more had the right sign. The check of ωB97M-V, whose marks were 0.3 V, 50% and 85%, was missed. For the 4 with this case's charges, the mean error was +0.25. For the 47 with only water's ligands, the mean error was +0.43, with a standard deviation of 0.37. Too few have this ion to give an error for those.", "standard potential against the hydrogen electrode, in V": {"ωB97M-V": 2.03, "PBE0-D3(BJ)": 1.88, "r²SCAN-D4": 1.25, "LC-ωPBE-D3(BJ)": 1.96}, "agreement": "The 4 methods agree in sign, and span 0.78, or 38% of ωB97M-V's value. They share the structures and the model of the water, whose errors aren't in that spread.", "in_another_continuum": {"ωB97M-V in C-PCM": 2.0}}], "change_per_unit_of_pH_V": -0.059, "free_energy's_parts_kJ_per_mol, with H₂ as the reductant": {"ωB97M-V energy in a vacuum": -200.4, "ωB97M-V SMD solvation": -17.3, "B3LYP-D4 nuclear motion, with spin and symmetry": 21.7, "total with no outer waters": -196.0}, "species": [{"species": "[MnO₃(OH)]", "spin": "singlet", "coordination_number": 4, "shape": "tetrahedral", "bonds_to_the_centre": [{"donor": "O", "B3LYP-D4_lengths_Å": [1.561, 1.563, 1.564], "ωB97M-V_bond_orders": [1.6, 1.59, 1.59]}, {"donor": "OH", "B3LYP-D4_lengths_Å": [1.738], "ωB97M-V_bond_orders": [0.76]}], "ωB97M-V_charges_e": {"Mn": 1.54, "O, on average": -0.42, "OH": -0.27}, "most_positive_proton": {"on": "O", "ωB97M-V_charge_e": 0.44, "B3LYP-D4_bond_length_Å": 0.98}, "ωB97M-V_levels_eV": {"highest filled": -11.82, "lowest empty": -2.801}, "ωB97M-V_dipole_D": 2.71, "ωB97M-V_SMD_solvation_energy_kJ_per_mol": -30.7, "B3LYP-D4_zero_point_energy_kJ_per_mol": 61.6, "symmetry_number": 3, "searched": {"relaxations by the learned potential": 264, "constitutions ranked by DFT": 5, "forms that DFT began to relax": 5}, "B3LYP-D4_harmonic_wavenumbers_cm⁻¹": "199 301 327 366 395 403 707 876 1004 1025 1042 3662", "B3LYP-D4_atoms_Å": "Mn 0.000 0.000 0.000; O -0.834 -0.136 1.313; O -0.917 -0.034 -1.266; O 1.092 -1.115 -0.101; O 0.771 1.553 0.110; H 1.315 1.771 -0.676"}, {"species": "[MnO₂(OH)₂]", "spin": "doublet", "spins_tried": ["doublet"], "ωB97M-V_⟨S²⟩": 0.825, "coordination_number": 4, "shape": "tetrahedral", "bonds_to_the_centre": [{"donor": "O", "B3LYP-D4_lengths_Å": [1.563, 1.563], "ωB97M-V_bond_orders": [1.64, 1.64]}, {"donor": "OH", "B3LYP-D4_lengths_Å": [1.746, 1.746], "ωB97M-V_bond_orders": [0.79, 0.79]}], "ωB97M-V_charges_e": {"Mn": 1.6, "OH, on average": -0.33, "O, on average": -0.47}, "ωB97M-V_spin_on_the_centre": 1.16, "most_positive_proton": {"on": "O", "ωB97M-V_charge_e": 0.43, "B3LYP-D4_bond_length_Å": 0.978}, "ωB97M-V_levels_eV": {"highest filled": -11.211, "lowest empty": -2.744}, "ωB97M-V_dipole_D": 4.13, "ωB97M-V_SMD_solvation_energy_kJ_per_mol": -48.0, "B3LYP-D4_zero_point_energy_kJ_per_mol": 86.4, "symmetry_number": 2, "searched": {"relaxations by the learned potential": 396, "constitutions ranked by DFT": 17, "forms that DFT began to relax": 12}, "B3LYP-D4_harmonic_wavenumbers_cm⁻¹": "181 202 276 284 309 319 360 700 703 844 878 1001 1018 3683 3689", "B3LYP-D4_atoms_Å": "Mn 0.000 0.000 0.000; O -1.441 -0.270 0.948; O 0.157 1.738 0.050; O -0.301 -0.493 -1.453; O 1.257 -0.599 0.709; H -0.705 2.197 0.006; H -1.504 0.331 1.717", "its_clusters_with_outer_waters": [{"hydrogen_bonds_given_to_the_outer_waters": 2, "hydrogen_bonds_taken_from_them": 3, "ωB97M-V_charge_on_them_e": 0.18, "B3LYP-D4_bonds_to_the_centre_Å": {"O": [1.571, 1.571], "OH": [1.723, 1.733]}, "ωB97M-V_chemical_potential_less_that_with_no_outer_waters_kJ_per_mol": 5.8}, {"hydrogen_bonds_given_to_the_outer_waters": 2, "hydrogen_bonds_taken_from_them": 4, "ωB97M-V_charge_on_them_e": 0.19, "B3LYP-D4_bonds_to_the_centre_Å": {"O": [1.569, 1.569], "OH": [1.718, 1.748]}, "ωB97M-V_chemical_potential_less_that_with_no_outer_waters_kJ_per_mol": 2.6}, {"hydrogen_bonds_given_to_the_outer_waters": 2, "hydrogen_bonds_taken_from_them": 2, "ωB97M-V_charge_on_them_e": 0.24, "B3LYP-D4_bonds_to_the_centre_Å": {"O": [1.573, 1.58], "OH": [1.716, 1.719]}, "ωB97M-V_chemical_potential_less_that_with_no_outer_waters_kJ_per_mol": 1.2}], "the_first_cluster's_B3LYP-D4_atoms_Å": "Mn 0.000 0.000 0.000; O -0.838 -0.382 1.468; O -0.493 1.618 -0.329; O -0.562 -0.953 -1.116; O 1.550 -0.036 0.257; H -1.132 2.073 0.358; H -0.885 0.351 2.217; O -2.079 2.773 1.281; H -2.945 2.354 1.095; H -1.782 2.390 2.140; O 1.346 1.450 4.524; H 1.801 0.611 4.251; H 1.313 1.419 5.492; O -3.242 -0.854 -3.171; H -4.005 -0.762 -3.761; H -3.159 0.023 -2.715; O -3.111 0.365 4.783; H -3.826 0.831 4.278; H -3.251 -0.578 4.609; O -1.053 1.299 3.329; H -0.196 1.378 3.832; H -1.744 0.930 3.942; O 0.423 -2.449 2.860; H -0.099 -1.788 2.354; H -0.144 -2.701 3.604; O -3.531 -2.719 -1.200; H -4.376 -3.175 -1.327; H -3.472 -2.069 -1.947; O -4.367 1.241 0.622; H -4.115 0.281 0.764; H -5.273 1.240 0.278; O -4.914 1.809 3.336; H -5.847 1.589 3.479; H -4.754 1.633 2.381; O -3.490 -1.226 1.101; H -2.544 -1.005 1.236; H -3.510 -1.779 0.281; O 2.515 -0.835 3.614; H 1.788 -1.468 3.389; H 3.070 -1.301 4.257; O -2.965 1.523 -1.860; H -3.471 1.457 -1.022; H -2.037 1.578 -1.563"}], "run_times": ["a search by a learned potential (OrbMol-v2, with a cheap continuum), with single points by B3LYP-D4 in C-PCM water in PySCF, 3 runs (3 to 10 atoms): 18 to 129 s each on 8 vCPUs (AMD EPYC).", "relaxation of the likeliest forms by B3LYP-D4 in C-PCM water, in PySCF, 2 runs (3 to 6 atoms): 17 to 142 s each on 4 vCPUs (AMD EPYC, Intel Xeon).", "a search by a learned potential (OrbMol-v2, with a cheap continuum), with single points and forces by B3LYP-D4 in C-PCM water in PySCF, 3 runs (9 to 10 atoms): 103 to 157 s each on 8 vCPUs (AMD EPYC, Intel Xeon).", "vibrations by B3LYP-D4 in C-PCM water, in PySCF, 4 runs (2 to 7 atoms): 5 to 88 s each on 4 vCPUs (AMD EPYC, Intel Xeon).", "def2-TZVPD single points in PySCF, in four functionals in SMD water, and in ωB97M-V also in C-PCM and a vacuum, 8 runs (2 to 10 atoms): 5 to 417 s each on 4 vCPUs (AMD EPYC, Intel Xeon).", "a search of outer waters by a learned potential (OrbMol-v2, with a cheap continuum), 6 runs (42 to 43 atoms): 415 to 842 s each on 32 vCPUs (AMD EPYC, Intel Xeon).", "relaxation with outer waters by B3LYP-D4 in C-PCM water, in PySCF, 12 runs (42 to 43 atoms): 1,314 to 5,172 s each on 16 vCPUs (AMD EPYC).", "a search of outer waters by a learned potential (OrbMol-v2, with a cheap continuum), with a closed-shell stand-in for the centre, 6 runs (42 to 43 atoms): 457 to 952 s each on 32 vCPUs (AMD EPYC, Intel Xeon).", "relaxation of the likeliest forms by B3LYP-D4 in C-PCM water, in PySCF, 2 runs (10 atoms): 280 to 332 s each on 8 vCPUs (AMD EPYC).", "vibrations with outer waters by B3LYP-D4 in C-PCM water, in PySCF, 6 runs (43 atoms): 1,162 to 3,191 s each on 32 vCPUs (AMD EPYC, Intel Xeon).", "def2-TZVPD single points in PySCF, in three functionals in SMD water, 3 runs (43 atoms): 1,175 to 1,725 s each on 16 vCPUs (AMD EPYC, Intel Xeon).", "relaxation by B3LYP-D4 in C-PCM water, in PySCF (2 atoms): 17 s on 4 vCPUs (AMD EPYC)."]}